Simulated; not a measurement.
{"formula": "Sr2P2O7", "space_group": "C2/m", "property": "phonon spectrum", "method": {"name": "harmonic phonons by finite displacements in r²SCAN", "program": "Our DFT code for the forces and phonopy 4.13 for the interpolation, with our own scripts for the force constants and sums", "known_error": "In our tests of r²SCAN, 11 of 136 crystals with a measured structure had an imaginary mode, and in 7 crystals whose lowest mode was at 20i to 73i cm⁻¹, VASP's lay within 9 cm⁻¹ of it."}, "notes": ["The force constants are from frozen waves at 9 distinct wavevectors, on a superlattice that is at least 14 Å across.", "The LO–TO splitting is from Born charges and ε∞ found by perturbation theory in our DFT code with r²SCAN.", "The optical frequencies at Γ are without the shift of the longitudinal modes.", "The zone's boundary is listed only where a wave doubles the cell.", "The dispersion's lines are in the reciprocal axes of the conventional cell, and run from Γ up to the wave that doubles the primitive cell. A point with * is interpolated, which is least sure for the lowest branches, and can make a real mode imaginary. At ζ = 0 the longitudinal modes have their shift for that direction.", "A negative frequency is an imaginary one.", "Wavevectors q are in the reciprocal axes of the conventional cell. After ≡ comes the shortest equivalent one.", "The remaining notes are on the crystal's structure and ground state.", "The gap in r²SCAN is typically 20 to 30% too narrow, by our tests."], "caution": "Some of these results are doubtful; see the notes after them.", "values": {"has_imaginary_modes": true, "most_imaginary_frequency_cm-1": -75, "most_imaginary_at": "q = (1, 0, 1/2) ≡ (0, 1, 1/2)", "highest_frequency_cm-1": 1201, "optical_frequencies_at_gamma_cm-1": [52, 54, 77, 116, 154, 155, 159, 170, 200, 202, 234, 244, 335, 360, 362, 399, 450, 511, 515, 518, 542, 548, 688, 923, 1033, 1051, 1082, 1094, 1100, 1100], "highest_longitudinal_frequency_at_gamma_cm-1": 1200, "frequencies_at_zone_boundary_cm-1": {"q = (1, 0, 1/2) ≡ (0, 1, 1/2)": [-75, 39, 47, 69, 96, 111, 122, 128, 158, 166, 172, 204, 212, 234, 243, 324, 350, 369, 389, 418, 512, 518, 537, 541, 563, 693, 928, 1036, 1051, 1097, 1110, 1121, 1128], "q = (1/2, 1/2, 0)": [-59, 52, 57, 84, 106, 127, 138, 141, 144, 174, 183, 186, 206, 235, 239, 326, 360, 388, 408, 422, 512, 512, 547, 551, 580, 684, 951, 1034, 1061, 1091, 1098, 1123, 1145], "q = (0, 0, 1/2)": [-55, 31, 78, 108, 109, 139, 150, 161, 173, 183, 183, 188, 202, 213, 253, 328, 354, 374, 377, 421, 518, 518, 536, 545, 547, 689, 925, 1032, 1050, 1081, 1094, 1109, 1199], "q = (1/2, 1/2, 1/2)": [-33, 31, 74, 81, 112, 115, 134, 146, 153, 175, 187, 195, 198, 236, 248, 305, 357, 375, 389, 414, 510, 538, 545, 546, 560, 682, 930, 1034, 1058, 1095, 1095, 1121, 1152], "q = (1, 0, 0) ≡ (0, 1, 0)": [-23, 29, 60, 95, 105, 127, 144, 148, 164, 169, 183, 205, 207, 226, 245, 339, 365, 371, 403, 421, 511, 511, 525, 531, 567, 695, 928, 1036, 1054, 1076, 1098, 1119, 1171]}, "dispersion_cm-1": {"(ζ, 0, 0)": {"ζ = 0": [0, 0, 0, 54, 60, 77, 116, 154, 155, 162, 170, 200, 234, 243, 244, 335, 360, 362, 400, 450, 512, 515, 542, 548, 598, 688, 977, 1033, 1072, 1082, 1100, 1100, 1142], "ζ = 1/2*": [-64, 61, 66, 86, 99, 123, 137, 138, 150, 158, 178, 185, 225, 232, 238, 331, 364, 380, 407, 422, 511, 513, 543, 557, 580, 689, 961, 1034, 1067, 1078, 1100, 1130, 1132], "ζ = 7/12*": [-66, 54, 77, 91, 106, 126, 135, 138, 153, 165, 180, 185, 219, 231, 238, 331, 365, 381, 408, 418, 511, 513, 540, 559, 570, 689, 955, 1034, 1065, 1077, 1099, 1127, 1141], "ζ = 1": [-23, 29, 60, 95, 105, 127, 144, 148, 164, 169, 183, 205, 207, 226, 245, 339, 365, 371, 403, 421, 511, 511, 525, 531, 567, 695, 928, 1036, 1054, 1076, 1098, 1119, 1171]}, "(0, ζ, 0)": {"ζ = 0": [0, 0, 0, 52, 54, 84, 116, 155, 159, 162, 170, 200, 202, 244, 293, 335, 360, 362, 399, 450, 511, 515, 518, 542, 564, 688, 923, 1033, 1051, 1094, 1100, 1100, 1184], "ζ = 1/2*": [-10, 36, 47, 75, 91, 116, 119, 143, 153, 181, 185, 190, 191, 239, 274, 338, 362, 363, 402, 437, 510, 513, 520, 538, 567, 692, 926, 1035, 1051, 1089, 1097, 1109, 1178], "ζ = 1": [-23, 29, 60, 95, 105, 127, 144, 148, 164, 169, 183, 205, 207, 226, 245, 339, 365, 371, 403, 421, 511, 511, 525, 531, 567, 695, 928, 1036, 1054, 1076, 1098, 1119, 1171]}, "(0, 0, ζ)": {"ζ = 0": [0, 0, 0, 53, 54, 77, 116, 154, 155, 170, 186, 200, 234, 244, 252, 335, 360, 362, 399, 450, 515, 518, 527, 542, 548, 688, 930, 1033, 1051, 1082, 1100, 1100, 1199], "ζ = 1/4*": [-38, 41, 67, 71, 91, 98, 137, 145, 166, 176, 179, 200, 226, 234, 250, 332, 356, 366, 389, 437, 515, 521, 531, 542, 546, 689, 927, 1033, 1050, 1082, 1097, 1105, 1198], "ζ = 1/2": [-55, 31, 78, 108, 109, 139, 150, 161, 173, 183, 183, 188, 202, 213, 253, 328, 354, 374, 377, 421, 518, 518, 536, 545, 547, 689, 925, 1032, 1050, 1081, 1094, 1109, 1199]}}, "density_of_states": {"bin_width_cm-1": 100, "percent_of_modes": [11, 23, 9, 11, 4, 15, 3, 0, 0, 3, 11, 7, 0], "percent_imaginary": 2.9}, "mean_frequency_cm-1": null, "zero_point_energy_meV_per_atom": null, "vibrational_entropy_J_per_K_mol_atoms": null, "isochoric_heat_capacity_J_per_K_mol_atoms": null}, "structure": {"cell": {"a": 7.167, "b": 9.622, "c": 4.771, "beta": 99.68}, "sites": [["Sr", "4g", 0, 0.3064, 0], ["P", "4i", 0.2087, 0, 0.4189], ["O", "2c", 0, 0, 0.5], ["O", "4i", 0.3453, 0, 0.6988], ["O", "8j", 0.2237, 0.132, 0.2476]], "relaxed_in": "r²SCAN", "starting_structure": "a calculated one from the Alexandria database"}, "ground_state": {"method": "r²SCAN", "program": "our DFT code", "energy_above_hull_meV_per_atom": 70, "magnetic_order": "none"}, "notes_on_the_results": {"notes": ["There are imaginary modes at 8 of the 9 wavevectors that were calculated. The lowest calculated mode is 75i cm⁻¹ at q = (1, 0, 1/2) ≡ (0, 1, 1/2). It has 71% of its kinetic energy on O and 26% on Sr. O moves furthest. So the crystal would distort at 0 K, unless zero-point motion prevents it. Heat can make such a structure stable, which harmonic phonons can't show.", "The sums over the modes don't count as values, since they need every mode to be real. With every imaginary mode, which is 2.9% of all, taken as a real one of the same size, the sums over the zone give a mean frequency of 450 cm⁻¹, a zero-point energy of 83.6 meV per atom, and at 298 K an entropy of 21.3 and a heat capacity of 17.1 J/(K·mol of atoms). The lowest gap in the spectrum runs from 293 to 305 cm⁻¹.", "The remaining notes are on the crystal's structure and ground state.", "The crystal lies 70 meV per atom above another structure of this formula, a measured one (COD 1542122) in space group Pnma."]}, "run_times": {"this_property": ["Our DFT code, r²SCAN single point, 23 runs (11 atoms, 128 k-points): 18 to 59 s each on 4 vCPUs (Intel Xeon), summing to 15 min.", "Our DFT code, r²SCAN single point, 104 runs: from 6 s (22 atoms, 64 k-points) to 58 s (44 atoms, 32 k-points) on 16 vCPUs, summing to 31 min.", "Our DFT code, r²SCAN DFPT permittivity and Born charges with their ground state (11 atoms, 75 k-points, further k-points of its own for the field's response): 9 s on 16 vCPUs (AMD EPYC).", "phonopy, phonon spectrum and thermal properties from given force constants (11 atoms): 4 s on 4 vCPUs (AMD EPYC).", "phonopy, phonon density of states from given force constants (11 atoms): 2 s on 4 vCPUs (AMD EPYC).", "phonopy, phonon dispersion from given force constants (11 atoms): 1 s on 4 vCPUs (AMD EPYC).", "Together these used 9.2 vCPU-hours."]}}